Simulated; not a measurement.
{"material": "monolayer α-In₂Se₃ (octahedral In down) on TaC(100)", "family": "contacts to monolayer semiconductors", "design": {"channel": "octa-down-In2Se3", "contact": "TaC", "face": null}, "system": "monolayer α-In₂Se₃ (octahedral In down) on TaC(100)", "channel": "α-In₂Se₃ (octahedral In down)", "contact": "TaC", "contact_structure": "rock salt", "contact_face": "(100)", "method": "One unstrained sheet on a slab of the contact, relaxed in r²SCAN+rVV10 by our DFT code, with 0.1 eV of Gaussian smearing, from a structure that the learned potential PET-MAD had chosen and relaxed. The Fermi level and the electrostatic potential are from r²SCAN+rVV10 single points in our DFT code. The work of separation is from r²SCAN+rVV10 single points on the whole and its two parts, in our DFT code. The free sheet's HSE06 band edges, from our DFT code, with corrections for spin–orbit coupling and the k-mesh from r²SCAN+rVV10 in VASP 6.6.1 (our patched build), are placed by the electrostatic potential at the sheet's innermost atoms. The values are the cells' weighted mean. The sheet can shift the work function even of this contact's underside, so that is taken from a single point on each bare slab, with the contact's atoms left in place, in r²SCAN+rVV10 in our DFT code. The change in the vacuum level is counted from that bare underside too, so it includes any change that the sheet makes by moving the contact's top atoms.", "check_against_measurements": {"summary": "Against published spectra of 18 monolayers on clean conductors (such as those of Bruix et al.), hole barriers were 0.20 eV off (root mean square, and 0.64 at worst), and the change from one channel to another 0.13 eV off, while three monolayer transistors' electron barriers (Xing et al. and Liu et al.) were 0.16 to 0.63 eV under the calculated ones. The change from one contact to another is much less sure: in those spectra it was 0.23 eV off, no better than predicting no change (0.20), and in devices, mostly of thicker flakes that were calculated as one sheet, it was 0.34 eV off against 0.42, a gain that rests on one laboratory's series, with only 5 of 14 large calculated changes measured at half their size or more. One more measured contact gave no result, as its relaxation didn't settle. A later comparison, with one spectrum each of MoSSe, WSSe, PtTe₂, phosphorene, arsenene and PbI₂ (such as that of Sakano et al.), was worse: their hole barriers were 0.38 eV off (0.73 for phosphorene), and a change of channel 0.41 eV, against 0.73 for predicting none. Beyond those, only the dichalcogenides of Mo and W, PtSe₂, InSe and GaSe were compared. The other properties, the metallic compounds and most of the other contacts weren't.", "properties": {"electron barrier": {"bar": "missed, with an error of 0.23 eV in a change of contact in spectra, against 0.20 for predicting no change, though it met the bar in devices and, over all the spectra, for a change of channel", "least_change_taken_as_resolved": "0.45 eV"}, "hole barrier": {"bar": "missed, with an error of 0.23 eV in a change of contact in spectra, against 0.20 for predicting no change, though it met the bar in devices and, over all the spectra, for a change of channel", "least_change_taken_as_resolved": "0.45 eV"}}, "failed": {"a barrier's change between two contacts, against spectra": "an error in a change of 0.23 eV, against a bar of 0.40 and 0.20 for predicting no change, though it beat that against devices"}}, "limits": "This is an ideal, clean and static contact to an undoped sheet, unlike a metal that is evaporated straight onto one. The free sheet's edges are moved rigidly, which leaves out the contact's screening of the gap and the mixing of their states. Barriers read from transistors can be far lower. Only pure Fe, Co and Ni have spin, and no charge density wave is looked for, though a contact's free top layer can relax into one. A thin slab's work function and the change in its vacuum level swing with its thickness, and the sheet can settle differently on each slab. Here the two slabs' changes are 0.45 eV apart (12.7% of the work function).", "notes": ["its edges are moved with the potential at its middle, so once carriers enter a band that lies on one side, the barriers can be off by about 0.3 eV"], "caution": "Some of these results are doubtful; see the notes after them.", "definitions": "The electron barrier is the sheet's conduction edge less the Fermi level, and the hole barrier the Fermi level less its valence edge. The spacing is between the two facing planes of atoms. The work of separation parts the two without letting either relax.", "free_sheet": {"structure": "α", "lattice_A": [4.028, 4.028], "ionisation_energy_eV": 6.893, "electron_affinity_eV": 5.355}, "values": {"electron_barrier_eV": -0.452, "hole_barrier_eV": 1.99, "work_function_of_slab_underside_eV": 3.561, "vacuum_level_change_on_adding_sheet_eV": 0.448, "rigid_work_of_separation_J_per_m2": 1.395, "spacing_between_outer_planes_A": 2.776}, "cells": [{"contact_thickness": "4 planes", "contact_strains": [0.0029, -0.029], "area_A2": 154.55, "weight": 0.5, "values": {"electron_barrier_eV": -0.383, "hole_barrier_eV": 1.921, "work_function_of_slab_underside_eV": 3.521, "vacuum_level_change_on_adding_sheet_eV": 0.673, "rigid_work_of_separation_J_per_m2": 1.535, "spacing_between_outer_planes_A": 2.776}, "largest_force_eV_per_A": 0.022, "structure_from_learned_potential": {"cell_A": [[0.0, 6.976, 0.0], [-22.153, -3.488, 0.0], [0.0, 0.0, 30.711]], "symbols": ["Se", "In", "Se", "In", "Se", "Se", "In", "Se", "In", "Se", "Se", "In", "Se", "In", "Se", "Se", "In", "Se", "In", "Se", "Se", "In", "Se", "In", "Se", "Se", "In", "Se", "In", "Se", "Se", "In", "Se", "In", "Se", "Se", "In", "Se", "In", "Se", "Se", "In", "Se", "In", "Se", "Se", "In", "Se", "In", "Se", "Se", "In", "Se", "In", "Se", "Ta", "Ta", "Ta", "Ta", "Ta", "Ta", "Ta", "Ta", "Ta", "Ta", "Ta", "Ta", "Ta", "Ta", "Ta", "Ta", "C", "C", "C", "C", "C", "C", "C", "C", "C", "C", "C", "C", "C", "C", "C", "C", "Ta", "Ta", "Ta", "Ta", "Ta", "Ta", "Ta", "Ta", "Ta", "Ta", "Ta", "Ta", "Ta", "Ta", "Ta", "Ta", "C", "C", "C", "C", "C", "C", "C", "C", "C", "C", "C", "C", "C", "C", "C", "C", "Ta", "Ta", "Ta", "Ta", "Ta", "Ta", "Ta", "Ta", "Ta", "Ta", "Ta", "Ta", "Ta", "Ta", "Ta", "Ta", "C", "C", "C", "C", "C", "C", "C", "C", "C", "C", "C", "C", "C", "C", "C", "C", "Ta", "Ta", "Ta", "Ta", "Ta", "Ta", "Ta", "Ta", "Ta", "Ta", "Ta", "Ta", "Ta", "Ta", "Ta", "Ta", "C", "C", "C", "C", "C", "C", "C", "C", "C", "C", "C", "C", "C", "C", "C", "C"], "positions_A": [[-19.794, 5.844, 23.455], [-19.802, 8.162, 22.227], [-19.808, 8.137, 19.666], [-17.807, 6.924, 18.099], [-19.757, 5.733, 16.662], [-15.799, 5.833, 23.568], [-15.768, 8.15, 22.326], [-15.844, 8.109, 19.784], [-13.809, 6.925, 18.212], [-15.846, 5.792, 16.721], [-17.81, 9.311, 23.502], [-17.765, 11.633, 22.286], [-17.802, 11.587, 19.736], [-15.83, 10.409, 18.094], [-17.842, 9.215, 16.66], [-11.761, 5.833, 23.667], [-11.719, 8.169, 22.458], [-11.788, 8.127, 19.921], [-9.73, 7.026, 18.324], [-11.747, 5.748, 16.946], [-13.788, 9.323, 23.596], [-13.752, 11.661, 22.39], [-13.852, 11.609, 19.851], [-11.763, 10.452, 18.353], [-13.766, 9.256, 16.893], [-7.682, 5.858, 23.691], [-7.704, 8.193, 22.474], [-7.682, 8.225, 19.942], [-5.654, 7.096, 18.261], [-7.692, 5.937, 16.956], [-9.723, 9.332, 23.711], [-9.707, 11.664, 22.492], [-9.725, 11.675, 19.956], [-7.693, 10.55, 18.314], [-9.735, 9.344, 16.957], [-3.634, 5.862, 23.584], [-3.669, 8.179, 22.352], [-3.601, 8.248, 19.806], [-1.634, 7.1, 18.134], [-3.596, 5.928, 16.759], [-5.645, 9.352, 23.626], [-5.69, 11.688, 22.419], [-5.629, 11.742, 19.88], [-3.619, 10.619, 18.194], [-5.638, 9.433, 16.921], [0.362, 5.851, 23.466], [0.327, 8.178, 22.252], [0.371, 8.237, 19.711], [2.343, 6.978, 18.105], [0.32, 5.989, 16.665], [-1.636, 9.348, 23.536], [-1.679, 11.658, 22.29], [-1.584, 11.711, 19.75], [0.376, 10.547, 17.972], [-1.647, 9.46, 16.652], [-2.8, 5.672, 13.719], [-1.397, 2.816, 13.762], [0.007, -0.033, 13.711], [-5.552, 4.348, 13.672], [-4.178, 1.526, 13.675], [-8.311, 3.047, 13.677], [-6.931, 0.208, 13.678], [-12.446, 4.593, 13.683], [-11.065, 1.75, 13.679], [-9.687, -1.09, 13.677], [-15.199, 3.267, 13.674], [-13.827, 0.452, 13.673], [-17.985, 1.982, 13.766], [-16.579, -0.878, 13.725], [-20.767, 0.656, 13.672], [-19.391, -2.145, 13.717], [-21.471, -1.422, 13.866], [-20.066, 2.731, 13.865], [-18.674, -0.09, 13.859], [-2.089, 0.736, 13.87], [-0.708, 4.883, 13.858], [-4.878, -0.543, 13.858], [-3.49, 3.589, 13.878], [-8.996, 0.972, 13.869], [-7.618, 5.105, 13.858], [-6.248, 2.28, 13.847], [-11.759, -0.307, 13.854], [-10.38, 3.825, 13.868], [-14.5, -1.637, 13.858], [-13.13, 2.517, 13.844], [-17.291, 4.055, 13.872], [-15.893, 1.207, 13.88], [-2.077, 0.763, 11.512], [-0.692, 4.905, 11.512], [-21.461, -1.417, 11.512], [-4.846, -0.545, 11.512], [-3.461, 3.597, 11.512], [-7.615, 5.123, 11.512], [-6.231, 2.289, 11.512], [-11.769, -0.327, 11.512], [-10.384, 3.815, 11.512], [-9.0, 0.981, 11.512], [-14.538, -1.635, 11.512], [-13.153, 2.507, 11.512], [-17.307, 4.033, 11.512], [-15.922, 1.199, 11.512], [-20.076, 2.725, 11.512], [-18.692, -0.109, 11.512], [-20.768, 0.654, 11.614], [-19.384, -2.18, 11.614], [-17.999, 1.962, 11.614], [-1.385, 2.834, 11.614], [0.0, 0.0, 11.614], [-4.154, 1.526, 11.614], [-2.769, 5.668, 11.614], [-8.307, 3.052, 11.614], [-6.923, 0.218, 11.614], [-5.538, 4.36, 11.614], [-11.076, 1.744, 11.614], [-9.692, -1.09, 11.614], [-13.846, 0.436, 11.614], [-12.461, 4.578, 11.614], [-16.615, -0.872, 11.614], [-15.23, 3.27, 11.614], [-1.385, 2.834, 9.4], [0.0, 0.0, 9.4], [-20.768, 0.654, 9.4], [-4.154, 1.526, 9.4], [-2.769, 5.668, 9.4], [-6.923, 0.218, 9.4], [-5.538, 4.36, 9.4], [-11.076, 1.744, 9.4], [-9.692, -1.09, 9.4], [-8.307, 3.052, 9.4], [-13.846, 0.436, 9.4], [-12.461, 4.578, 9.4], [-16.615, -0.872, 9.4], [-15.23, 3.27, 9.4], [-19.384, -2.18, 9.4], [-17.999, 1.962, 9.4], [-20.076, 2.725, 9.28], [-18.692, -0.109, 9.28], [-17.307, 4.033, 9.28], [-0.692, 4.905, 9.28], [-21.461, -1.417, 9.28], [-3.461, 3.597, 9.28], [-2.077, 0.763, 9.28], [-7.615, 5.123, 9.28], [-6.231, 2.289, 9.28], [-4.846, -0.545, 9.28], [-10.384, 3.815, 9.28], [-9.0, 0.981, 9.28], [-13.153, 2.507, 9.28], [-11.769, -0.327, 9.28], [-15.922, 1.199, 9.28], [-14.538, -1.635, 9.28], [-0.692, 4.905, 7.226], [-21.461, -1.417, 7.226], [-20.076, 2.725, 7.226], [-3.461, 3.597, 7.226], [-2.077, 0.763, 7.226], [-6.231, 2.289, 7.226], [-4.846, -0.545, 7.226], [-10.384, 3.815, 7.226], [-9.0, 0.981, 7.226], [-7.615, 5.123, 7.226], [-13.153, 2.507, 7.226], [-11.769, -0.327, 7.226], [-15.922, 1.199, 7.226], [-14.538, -1.635, 7.226], [-18.692, -0.109, 7.226], [-17.307, 4.033, 7.226], [-19.384, -2.18, 7.0], [-17.999, 1.962, 7.0], [-16.615, -0.872, 7.0], [0.0, 0.0, 7.0], [-20.768, 0.654, 7.0], [-2.769, 5.668, 7.0], [-1.385, 2.834, 7.0], [-6.923, 0.218, 7.0], [-5.538, 4.36, 7.0], [-4.154, 1.526, 7.0], [-9.692, -1.09, 7.0], [-8.307, 3.052, 7.0], [-12.461, 4.578, 7.0], [-11.076, 1.744, 7.0], [-15.23, 3.27, 7.0], [-13.846, 0.436, 7.0]]}, "structure_after_dft": {"cell_A": [[0.0, 6.976, 0.0], [-22.153, -3.488, 0.0], [0.0, 0.0, 30.711]], "symbols": ["Se", "In", "Se", "In", "Se", "Se", "In", "Se", "In", "Se", "Se", "In", "Se", "In", "Se", "Se", "In", "Se", "In", "Se", "Se", "In", "Se", "In", "Se", "Se", "In", "Se", "In", "Se", "Se", "In", "Se", "In", "Se", "Se", "In", "Se", "In", "Se", "Se", "In", "Se", "In", "Se", "Se", "In", "Se", "In", "Se", "Se", "In", "Se", "In", "Se", "Ta", "Ta", "Ta", "Ta", "Ta", "Ta", "Ta", "Ta", "Ta", "Ta", "Ta", "Ta", "Ta", "Ta", "Ta", "Ta", "C", "C", "C", "C", "C", "C", "C", "C", "C", "C", "C", "C", "C", "C", "C", "C", "Ta", "Ta", "Ta", "Ta", "Ta", "Ta", "Ta", "Ta", "Ta", "Ta", "Ta", "Ta", "Ta", "Ta", "Ta", "Ta", "C", "C", "C", "C", "C", "C", "C", "C", "C", "C", "C", "C", "C", "C", "C", "C", "Ta", "Ta", "Ta", "Ta", "Ta", "Ta", "Ta", "Ta", "Ta", "Ta", "Ta", "Ta", "Ta", "Ta", "Ta", "Ta", "C", "C", "C", "C", "C", "C", "C", "C", "C", "C", "C", "C", "C", "C", "C", "C", "Ta", "Ta", "Ta", "Ta", "Ta", "Ta", "Ta", "Ta", "Ta", "Ta", "Ta", "Ta", "Ta", "Ta", "Ta", "Ta", "C", "C", "C", "C", "C", "C", "C", "C", "C", "C", "C", "C", "C", "C", "C", "C"], "positions_A": [[-19.738, 5.907, 23.406], [-19.359, 8.474, 22.213], [-20.043, 7.857, 19.543], [-17.896, 6.813, 18.251], [-19.599, 5.429, 16.628], [-15.672, 5.874, 23.525], [-15.819, 8.245, 22.45], [-15.885, 7.985, 19.888], [-13.91, 6.736, 18.067], [-16.0, 5.632, 16.782], [-17.278, 9.528, 24.129], [-17.746, 11.501, 22.518], [-17.862, 11.447, 19.887], [-16.02, 10.245, 18.254], [-17.928, 9.054, 16.718], [-11.566, 5.792, 23.267], [-11.694, 8.155, 22.15], [-11.815, 7.934, 19.622], [-9.696, 6.837, 18.037], [-12.005, 5.404, 16.614], [-13.597, 9.321, 23.443], [-13.732, 11.665, 22.288], [-13.888, 11.484, 19.74], [-12.025, 10.227, 18.106], [-14.146, 9.081, 16.794], [-7.659, 5.834, 23.053], [-7.634, 8.187, 21.893], [-7.71, 8.295, 19.379], [-5.538, 7.073, 18.152], [-7.468, 6.392, 16.49], [-9.608, 9.382, 23.141], [-9.668, 11.661, 21.806], [-9.671, 11.433, 19.278], [-7.651, 10.367, 16.818], [-10.456, 8.843, 16.519], [-3.694, 5.774, 23.342], [-3.552, 8.135, 22.253], [-3.559, 8.194, 19.705], [-1.544, 6.962, 18.221], [-3.403, 5.841, 16.671], [-5.67, 9.36, 23.19], [-5.587, 11.662, 21.9], [-5.728, 11.601, 19.375], [-3.454, 10.6, 18.153], [-4.965, 9.179, 16.558], [0.387, 5.809, 23.52], [0.487, 8.091, 22.284], [0.396, 8.13, 19.715], [2.298, 6.756, 18.249], [0.351, 5.991, 16.578], [-1.573, 9.312, 23.438], [-1.53, 11.656, 22.259], [-1.509, 11.599, 19.718], [0.583, 10.441, 17.638], [-1.493, 9.355, 16.654], [-2.793, 5.669, 13.855], [-1.393, 2.816, 13.858], [0.007, -0.025, 13.834], [-5.55, 4.354, 13.764], [-4.198, 1.536, 13.849], [-8.308, 3.047, 13.786], [-6.954, 0.19, 13.852], [-12.454, 4.608, 13.848], [-11.066, 1.751, 13.866], [-9.693, -1.095, 13.764], [-15.207, 3.268, 13.79], [-13.836, 0.458, 13.78], [-17.986, 1.97, 13.866], [-16.584, -0.875, 13.838], [-20.77, 0.654, 13.77], [-19.381, -2.165, 13.85], [-21.466, -1.421, 13.915], [-20.066, 2.726, 13.903], [-18.681, -0.096, 13.908], [-2.092, 0.748, 13.914], [-0.709, 4.887, 13.899], [-4.873, -0.55, 13.91], [-3.475, 3.594, 13.902], [-8.998, 0.973, 13.873], [-7.626, 5.096, 13.849], [-6.261, 2.279, 13.875], [-11.76, -0.301, 13.873], [-10.375, 3.832, 13.911], [-14.518, -1.627, 13.914], [-13.134, 2.524, 13.902], [-17.294, 4.04, 13.924], [-15.908, 1.203, 13.919], [-2.077, 0.763, 11.612], [-0.692, 4.905, 11.612], [-21.461, -1.417, 11.612], [-4.846, -0.545, 11.612], [-3.461, 3.597, 11.612], [-7.615, 5.123, 11.612], [-6.231, 2.289, 11.612], [-11.769, -0.327, 11.612], [-10.384, 3.815, 11.612], [-9.0, 0.981, 11.612], [-14.538, -1.635, 11.612], [-13.153, 2.507, 11.612], [-17.307, 4.033, 11.612], [-15.922, 1.199, 11.612], [-20.076, 2.725, 11.612], [-18.692, -0.109, 11.612], [-20.768, 0.654, 11.723], [-19.384, -2.18, 11.723], [-17.999, 1.962, 11.723], [-1.385, 2.834, 11.723], [0.0, 0.0, 11.723], [-4.154, 1.526, 11.723], [-2.769, 5.668, 11.723], [-8.307, 3.052, 11.723], [-6.923, 0.218, 11.723], [-5.538, 4.36, 11.723], [-11.076, 1.744, 11.723], [-9.692, -1.09, 11.723], [-13.846, 0.436, 11.723], [-12.461, 4.578, 11.723], [-16.615, -0.872, 11.723], [-15.23, 3.27, 11.723], [-1.385, 2.834, 9.52], [0.0, 0.0, 9.52], [-20.768, 0.654, 9.52], [-4.154, 1.526, 9.52], [-2.769, 5.668, 9.52], [-6.923, 0.218, 9.52], [-5.538, 4.36, 9.52], [-11.076, 1.744, 9.52], [-9.692, -1.09, 9.52], [-8.307, 3.052, 9.52], [-13.846, 0.436, 9.52], [-12.461, 4.578, 9.52], [-16.615, -0.872, 9.52], [-15.23, 3.27, 9.52], [-19.384, -2.18, 9.52], [-17.999, 1.962, 9.52], [-20.076, 2.725, 9.369], [-18.692, -0.109, 9.369], [-17.307, 4.033, 9.369], [-0.692, 4.905, 9.369], [-21.461, -1.417, 9.369], [-3.461, 3.597, 9.369], [-2.077, 0.763, 9.369], [-7.615, 5.123, 9.369], [-6.231, 2.289, 9.369], [-4.846, -0.545, 9.369], [-10.384, 3.815, 9.369], [-9.0, 0.981, 9.369], [-13.153, 2.507, 9.369], [-11.769, -0.327, 9.369], [-15.922, 1.199, 9.369], [-14.538, -1.635, 9.369], [-0.692, 4.905, 7.326], [-21.461, -1.417, 7.326], [-20.076, 2.725, 7.326], [-3.461, 3.597, 7.326], [-2.077, 0.763, 7.326], [-6.231, 2.289, 7.326], [-4.846, -0.545, 7.326], [-10.384, 3.815, 7.326], [-9.0, 0.981, 7.326], [-7.615, 5.123, 7.326], [-13.153, 2.507, 7.326], [-11.769, -0.327, 7.326], [-15.922, 1.199, 7.326], [-14.538, -1.635, 7.326], [-18.692, -0.109, 7.326], [-17.307, 4.033, 7.326], [-19.384, -2.18, 7.129], [-17.999, 1.962, 7.129], [-16.615, -0.872, 7.129], [0.0, 0.0, 7.129], [-20.768, 0.654, 7.129], [-2.769, 5.668, 7.129], [-1.385, 2.834, 7.129], [-6.923, 0.218, 7.129], [-5.538, 4.36, 7.129], [-4.154, 1.526, 7.129], [-9.692, -1.09, 7.129], [-8.307, 3.052, 7.129], [-12.461, 4.578, 7.129], [-11.076, 1.744, 7.129], [-15.23, 3.27, 7.129], [-13.846, 0.436, 7.129]]}}, {"contact_thickness": "5 planes", "contact_strains": [0.0029, -0.029], "area_A2": 154.55, "weight": 0.5, "values": {"electron_barrier_eV": -0.521, "hole_barrier_eV": 2.059, "work_function_of_slab_underside_eV": 3.6, "vacuum_level_change_on_adding_sheet_eV": 0.222, "rigid_work_of_separation_J_per_m2": 1.256, "spacing_between_outer_planes_A": 2.776}, "largest_force_eV_per_A": 0.028, "structure_from_learned_potential": {"cell_A": [[0.0, 6.976, 0.0], [-22.153, -3.488, 0.0], [0.0, 0.0, 32.964]], "symbols": ["Se", "In", "Se", "In", "Se", "Se", "In", "Se", "In", "Se", "Se", "In", "Se", "In", "Se", "Se", "In", "Se", "In", "Se", "Se", "In", "Se", "In", "Se", "Se", "In", "Se", "In", "Se", "Se", "In", "Se", "In", "Se", "Se", "In", "Se", "In", "Se", "Se", "In", "Se", "In", "Se", "Se", "In", "Se", "In", "Se", "Se", "In", "Se", "In", "Se", "Ta", "Ta", "Ta", "Ta", "Ta", "Ta", "Ta", "Ta", "Ta", "Ta", "Ta", "Ta", "Ta", "Ta", "Ta", "Ta", "C", "C", "C", "C", "C", "C", "C", "C", "C", "C", "C", "C", "C", "C", "C", "C", "Ta", "Ta", "Ta", "Ta", "Ta", "Ta", "Ta", "Ta", "Ta", "Ta", "Ta", "Ta", "Ta", "Ta", "Ta", "Ta", "C", "C", "C", "C", "C", "C", "C", "C", "C", "C", "C", "C", "C", "C", "C", "C", "Ta", "Ta", "Ta", "Ta", "Ta", "Ta", "Ta", "Ta", "Ta", "Ta", "Ta", "Ta", "Ta", "Ta", "Ta", "Ta", "C", "C", "C", "C", "C", "C", "C", "C", "C", "C", "C", "C", "C", "C", "C", "C", "Ta", "Ta", "Ta", "Ta", "Ta", "Ta", "Ta", "Ta", "Ta", "Ta", "Ta", "Ta", "Ta", "Ta", "Ta", "Ta", "C", "C", "C", "C", "C", "C", "C", "C", "C", "C", "C", "C", "C", "C", "C", "C", "Ta", "Ta", "Ta", "Ta", "Ta", "Ta", "Ta", "Ta", "Ta", "Ta", "Ta", "Ta", "Ta", "Ta", "Ta", "Ta", "C", "C", "C", "C", "C", "C", "C", "C", "C", "C", "C", "C", "C", "C", "C", "C"], "positions_A": [[-31.771, 4.337, 25.845], [-31.732, 6.675, 24.637], [-31.833, 6.628, 22.098], [-29.74, 5.48, 20.601], [-31.743, 4.279, 19.142], [-27.704, 4.344, 25.964], [-27.688, 6.675, 24.745], [-27.702, 6.696, 22.21], [-25.672, 5.573, 20.561], [-27.709, 4.367, 19.21], [-29.742, 7.823, 25.917], [-29.7, 10.159, 24.71], [-29.769, 10.13, 22.173], [-27.704, 9.03, 20.588], [-29.714, 7.758, 19.204], [-23.625, 4.365, 25.871], [-23.673, 6.701, 24.663], [-23.61, 6.759, 22.124], [-21.604, 5.631, 20.434], [-23.625, 4.452, 19.161], [-25.662, 7.846, 25.942], [-25.686, 10.18, 24.725], [-25.658, 10.222, 22.193], [-23.636, 9.09, 20.501], [-25.674, 7.936, 19.202], [-19.618, 4.362, 25.775], [-19.66, 6.67, 24.527], [-19.566, 6.719, 21.986], [-17.607, 5.552, 20.211], [-19.633, 4.468, 18.89], [-21.614, 7.851, 25.823], [-21.652, 10.168, 24.592], [-21.583, 10.237, 22.044], [-19.618, 9.085, 20.373], [-21.581, 7.915, 19.0], [-15.623, 4.344, 25.697], [-15.629, 6.664, 24.47], [-15.638, 6.633, 21.908], [-13.636, 5.42, 20.342], [-15.587, 4.226, 18.905], [-17.62, 7.841, 25.704], [-17.654, 10.168, 24.492], [-17.612, 10.221, 21.95], [-15.64, 8.958, 20.346], [-17.666, 7.972, 18.906], [-11.627, 4.335, 25.813], [-11.595, 6.651, 24.57], [-11.674, 6.61, 22.028], [-9.631, 5.435, 20.461], [-11.67, 4.292, 18.97], [-13.638, 7.812, 25.746], [-13.592, 10.134, 24.53], [-13.633, 10.084, 21.979], [-11.659, 8.91, 20.34], [-13.671, 7.708, 18.902], [-2.778, 5.658, 15.921], [-1.399, 2.82, 15.912], [-0.024, 0.0, 15.913], [-5.536, 4.359, 15.917], [-4.159, 1.52, 15.92], [-8.294, 3.063, 15.921], [-6.913, 0.222, 15.919], [-12.425, 4.572, 15.968], [-11.047, 1.741, 15.911], [-9.674, -1.076, 15.911], [-15.238, 3.307, 15.96], [-13.832, 0.457, 16.012], [-17.992, 1.928, 15.956], [-16.613, -0.871, 15.906], [-20.8, 0.659, 15.964], [-19.395, -2.198, 16.011], [-21.49, -1.426, 16.126], [-20.09, 2.698, 16.118], [-18.707, -0.131, 16.107], [-2.095, 0.753, 16.097], [-0.726, 4.907, 16.107], [-4.845, -0.556, 16.119], [-3.466, 3.577, 16.107], [-8.977, 0.988, 16.093], [-7.607, 5.141, 16.104], [-6.227, 2.297, 16.117], [-11.737, -0.319, 16.129], [-10.346, 3.812, 16.106], [-14.52, -1.615, 16.108], [-13.136, 2.53, 16.12], [-17.317, 4.029, 16.116], [-15.912, 1.204, 16.114], [-2.077, 0.763, 13.776], [-0.692, 4.905, 13.776], [-21.461, -1.417, 13.776], [-4.846, -0.545, 13.776], [-3.461, 3.597, 13.776], [-7.615, 5.123, 13.776], [-6.231, 2.289, 13.776], [-11.769, -0.327, 13.776], [-10.384, 3.815, 13.776], [-9.0, 0.981, 13.776], [-14.538, -1.635, 13.776], [-13.153, 2.507, 13.776], [-17.307, 4.033, 13.776], [-15.922, 1.199, 13.776], [-20.076, 2.725, 13.776], [-18.692, -0.109, 13.776], [-20.768, 0.654, 13.833], [-19.384, -2.18, 13.833], [-17.999, 1.962, 13.833], [-1.385, 2.834, 13.833], [0.0, 0.0, 13.833], [-4.154, 1.526, 13.833], [-2.769, 5.668, 13.833], [-8.307, 3.052, 13.833], [-6.923, 0.218, 13.833], [-5.538, 4.36, 13.833], [-11.076, 1.744, 13.833], [-9.692, -1.09, 13.833], [-13.846, 0.436, 13.833], [-12.461, 4.578, 13.833], [-16.615, -0.872, 13.833], [-15.23, 3.27, 13.833], [-1.385, 2.834, 11.566], [0.0, 0.0, 11.566], [-20.768, 0.654, 11.566], [-4.154, 1.526, 11.566], [-2.769, 5.668, 11.566], [-6.923, 0.218, 11.566], [-5.538, 4.36, 11.566], [-11.076, 1.744, 11.566], [-9.692, -1.09, 11.566], [-8.307, 3.052, 11.566], [-13.846, 0.436, 11.566], [-12.461, 4.578, 11.566], [-16.615, -0.872, 11.566], [-15.23, 3.27, 11.566], [-19.384, -2.18, 11.566], [-17.999, 1.962, 11.566], [-20.076, 2.725, 11.574], [-18.692, -0.109, 11.574], [-17.307, 4.033, 11.574], [-0.692, 4.905, 11.574], [-21.461, -1.417, 11.574], [-3.461, 3.597, 11.574], [-2.077, 0.763, 11.574], [-7.615, 5.123, 11.574], [-6.231, 2.289, 11.574], [-4.846, -0.545, 11.574], [-10.384, 3.815, 11.574], [-9.0, 0.981, 11.574], [-13.153, 2.507, 11.574], [-11.769, -0.327, 11.574], [-15.922, 1.199, 11.574], [-14.538, -1.635, 11.574], [-0.692, 4.905, 9.387], [-21.461, -1.417, 9.387], [-20.076, 2.725, 9.387], [-3.461, 3.597, 9.387], [-2.077, 0.763, 9.387], [-6.231, 2.289, 9.387], [-4.846, -0.545, 9.387], [-10.384, 3.815, 9.387], [-9.0, 0.981, 9.387], [-7.615, 5.123, 9.387], [-13.153, 2.507, 9.387], [-11.769, -0.327, 9.387], [-15.922, 1.199, 9.387], [-14.538, -1.635, 9.387], [-18.692, -0.109, 9.387], [-17.307, 4.033, 9.387], [-19.384, -2.18, 9.302], [-17.999, 1.962, 9.302], [-16.615, -0.872, 9.302], [0.0, 0.0, 9.302], [-20.768, 0.654, 9.302], [-2.769, 5.668, 9.302], [-1.385, 2.834, 9.302], [-6.923, 0.218, 9.302], [-5.538, 4.36, 9.302], [-4.154, 1.526, 9.302], [-9.692, -1.09, 9.302], [-8.307, 3.052, 9.302], [-12.461, 4.578, 9.302], [-11.076, 1.744, 9.302], [-15.23, 3.27, 9.302], [-13.846, 0.436, 9.302], [0.0, 0.0, 7.232], [-20.768, 0.654, 7.232], [-19.384, -2.18, 7.232], [-2.769, 5.668, 7.232], [-1.385, 2.834, 7.232], [-5.538, 4.36, 7.232], [-4.154, 1.526, 7.232], [-9.692, -1.09, 7.232], [-8.307, 3.052, 7.232], [-6.923, 0.218, 7.232], [-12.461, 4.578, 7.232], [-11.076, 1.744, 7.232], [-15.23, 3.27, 7.232], [-13.846, 0.436, 7.232], [-17.999, 1.962, 7.232], [-16.615, -0.872, 7.232], [-18.692, -0.109, 7.0], [-17.307, 4.033, 7.0], [-15.922, 1.199, 7.0], [-21.461, -1.417, 7.0], [-20.076, 2.725, 7.0], [-2.077, 0.763, 7.0], [-0.692, 4.905, 7.0], [-6.231, 2.289, 7.0], [-4.846, -0.545, 7.0], [-3.461, 3.597, 7.0], [-9.0, 0.981, 7.0], [-7.615, 5.123, 7.0], [-11.769, -0.327, 7.0], [-10.384, 3.815, 7.0], [-14.538, -1.635, 7.0], [-13.153, 2.507, 7.0]]}, "structure_after_dft": {"cell_A": [[0.0, 6.976, 0.0], [-22.153, -3.488, 0.0], [0.0, 0.0, 32.964]], "symbols": ["Se", "In", "Se", "In", "Se", "Se", "In", "Se", "In", "Se", "Se", "In", "Se", "In", "Se", "Se", "In", "Se", "In", "Se", "Se", "In", "Se", "In", "Se", "Se", "In", "Se", "In", "Se", "Se", "In", "Se", "In", "Se", "Se", "In", "Se", "In", "Se", "Se", "In", "Se", "In", "Se", "Se", "In", "Se", "In", "Se", "Se", "In", "Se", "In", "Se", "Ta", "Ta", "Ta", "Ta", "Ta", "Ta", "Ta", "Ta", "Ta", "Ta", "Ta", "Ta", "Ta", "Ta", "Ta", "Ta", "C", "C", "C", "C", "C", "C", "C", "C", "C", "C", "C", "C", "C", "C", "C", "C", "Ta", "Ta", "Ta", "Ta", "Ta", "Ta", "Ta", "Ta", "Ta", "Ta", "Ta", "Ta", "Ta", "Ta", "Ta", "Ta", "C", "C", "C", "C", "C", "C", "C", "C", "C", "C", "C", "C", "C", "C", "C", "C", "Ta", "Ta", "Ta", "Ta", "Ta", "Ta", "Ta", "Ta", "Ta", "Ta", "Ta", "Ta", "Ta", "Ta", "Ta", "Ta", "C", "C", "C", "C", "C", "C", "C", "C", "C", "C", "C", "C", "C", "C", "C", "C", "Ta", "Ta", "Ta", "Ta", "Ta", "Ta", "Ta", "Ta", "Ta", "Ta", "Ta", "Ta", "Ta", "Ta", "Ta", "Ta", "C", "C", "C", "C", "C", "C", "C", "C", "C", "C", "C", "C", "C", "C", "C", "C", "Ta", "Ta", "Ta", "Ta", "Ta", "Ta", "Ta", "Ta", "Ta", "Ta", "Ta", "Ta", "Ta", "Ta", "Ta", "Ta", "C", "C", "C", "C", "C", "C", "C", "C", "C", "C", "C", "C", "C", "C", "C", "C"], "positions_A": [[-31.86, 4.173, 25.691], [-31.865, 6.507, 24.468], [-31.899, 6.476, 21.915], [-29.999, 5.202, 20.304], [-32.12, 4.082, 18.934], [-27.816, 4.299, 25.391], [-27.833, 6.579, 24.043], [-27.689, 6.43, 21.518], [-25.634, 5.412, 18.954], [-28.442, 3.802, 18.754], [-29.752, 7.655, 25.517], [-29.888, 10.015, 24.386], [-29.833, 9.894, 21.851], [-27.63, 8.821, 20.284], [-29.958, 7.333, 18.784], [-23.855, 4.296, 25.448], [-23.777, 6.578, 24.12], [-23.724, 6.624, 21.598], [-21.454, 5.626, 20.337], [-22.975, 4.203, 18.771], [-25.826, 7.725, 25.313], [-25.826, 10.076, 24.159], [-25.736, 10.3, 21.657], [-23.552, 9.104, 20.401], [-25.427, 8.358, 18.724], [-19.784, 4.219, 25.748], [-19.796, 6.531, 24.502], [-19.54, 6.686, 21.982], [-17.522, 5.51, 20.274], [-19.444, 4.423, 18.899], [-21.88, 7.682, 25.602], [-21.767, 10.035, 24.477], [-21.564, 10.196, 21.948], [-19.567, 9.051, 20.306], [-21.418, 7.837, 18.876], [-15.755, 4.179, 25.749], [-15.771, 6.509, 24.536], [-15.626, 6.577, 21.967], [-13.641, 5.36, 20.376], [-15.558, 4.159, 18.929], [-17.789, 7.682, 25.748], [-17.783, 10.007, 24.527], [-17.641, 10.156, 21.99], [-15.679, 8.923, 20.391], [-17.604, 7.898, 18.909], [-11.694, 4.174, 25.751], [-11.759, 6.497, 24.525], [-11.651, 6.459, 21.996], [-9.669, 5.214, 20.168], [-11.824, 4.134, 18.914], [-13.744, 7.65, 25.79], [-13.726, 9.971, 24.577], [-13.688, 10.012, 22.02], [-11.81, 8.77, 20.376], [-13.796, 7.622, 18.939], [-2.799, 5.64, 16.068], [-1.387, 2.831, 15.976], [-0.038, 0.012, 16.06], [-5.543, 4.354, 15.973], [-4.153, 1.522, 15.995], [-8.302, 3.079, 16.066], [-6.909, 0.225, 16.075], [-12.434, 4.574, 16.055], [-11.056, 1.738, 16.0], [-9.686, -1.067, 15.99], [-15.232, 3.293, 16.042], [-13.837, 0.447, 16.074], [-17.991, 1.94, 16.031], [-16.614, -0.87, 15.986], [-20.788, 0.658, 16.071], [-19.385, -2.193, 16.073], [-21.472, -1.415, 16.133], [-20.088, 2.714, 16.147], [-18.703, -0.123, 16.143], [-2.106, 0.753, 16.1], [-0.721, 4.904, 16.138], [-4.842, -0.555, 16.106], [-3.471, 3.57, 16.087], [-8.976, 0.998, 16.12], [-7.607, 5.152, 16.098], [-6.221, 2.302, 16.143], [-11.758, -0.323, 16.148], [-10.361, 3.822, 16.137], [-14.527, -1.622, 16.139], [-13.143, 2.514, 16.147], [-17.31, 4.03, 16.141], [-15.917, 1.204, 16.139], [-2.077, 0.763, 13.878], [-0.692, 4.905, 13.878], [-21.461, -1.417, 13.878], [-4.846, -0.545, 13.878], [-3.461, 3.597, 13.878], [-7.615, 5.123, 13.878], [-6.231, 2.289, 13.878], [-11.769, -0.327, 13.878], [-10.384, 3.815, 13.878], [-9.0, 0.981, 13.878], [-14.538, -1.635, 13.878], [-13.153, 2.507, 13.878], [-17.307, 4.033, 13.878], [-15.922, 1.199, 13.878], [-20.076, 2.725, 13.878], [-18.692, -0.109, 13.878], [-20.768, 0.654, 13.869], [-19.384, -2.18, 13.869], [-17.999, 1.962, 13.869], [-1.385, 2.834, 13.869], [0.0, 0.0, 13.869], [-4.154, 1.526, 13.869], [-2.769, 5.668, 13.869], [-8.307, 3.052, 13.869], [-6.923, 0.218, 13.869], [-5.538, 4.36, 13.869], [-11.076, 1.744, 13.869], [-9.692, -1.09, 13.869], [-13.846, 0.436, 13.869], [-12.461, 4.578, 13.869], [-16.615, -0.872, 13.869], [-15.23, 3.27, 13.869], [-1.385, 2.834, 11.623], [0.0, 0.0, 11.623], [-20.768, 0.654, 11.623], [-4.154, 1.526, 11.623], [-2.769, 5.668, 11.623], [-6.923, 0.218, 11.623], [-5.538, 4.36, 11.623], [-11.076, 1.744, 11.623], [-9.692, -1.09, 11.623], [-8.307, 3.052, 11.623], [-13.846, 0.436, 11.623], [-12.461, 4.578, 11.623], [-16.615, -0.872, 11.623], [-15.23, 3.27, 11.623], [-19.384, -2.18, 11.623], [-17.999, 1.962, 11.623], [-20.076, 2.725, 11.632], [-18.692, -0.109, 11.632], [-17.307, 4.033, 11.632], [-0.692, 4.905, 11.632], [-21.461, -1.417, 11.632], [-3.461, 3.597, 11.632], [-2.077, 0.763, 11.632], [-7.615, 5.123, 11.632], [-6.231, 2.289, 11.632], [-4.846, -0.545, 11.632], [-10.384, 3.815, 11.632], [-9.0, 0.981, 11.632], [-13.153, 2.507, 11.632], [-11.769, -0.327, 11.632], [-15.922, 1.199, 11.632], [-14.538, -1.635, 11.632], [-0.692, 4.905, 9.404], [-21.461, -1.417, 9.404], [-20.076, 2.725, 9.404], [-3.461, 3.597, 9.404], [-2.077, 0.763, 9.404], [-6.231, 2.289, 9.404], [-4.846, -0.545, 9.404], [-10.384, 3.815, 9.404], [-9.0, 0.981, 9.404], [-7.615, 5.123, 9.404], [-13.153, 2.507, 9.404], [-11.769, -0.327, 9.404], [-15.922, 1.199, 9.404], [-14.538, -1.635, 9.404], [-18.692, -0.109, 9.404], [-17.307, 4.033, 9.404], [-19.384, -2.18, 9.386], [-17.999, 1.962, 9.386], [-16.615, -0.872, 9.386], [0.0, 0.0, 9.386], [-20.768, 0.654, 9.386], [-2.769, 5.668, 9.386], [-1.385, 2.834, 9.386], [-6.923, 0.218, 9.386], [-5.538, 4.36, 9.386], [-4.154, 1.526, 9.386], [-9.692, -1.09, 9.386], [-8.307, 3.052, 9.386], [-12.461, 4.578, 9.386], [-11.076, 1.744, 9.386], [-15.23, 3.27, 9.386], [-13.846, 0.436, 9.386], [0.0, 0.0, 7.282], [-20.768, 0.654, 7.282], [-19.384, -2.18, 7.282], [-2.769, 5.668, 7.282], [-1.385, 2.834, 7.282], [-5.538, 4.36, 7.282], [-4.154, 1.526, 7.282], [-9.692, -1.09, 7.282], [-8.307, 3.052, 7.282], [-6.923, 0.218, 7.282], [-12.461, 4.578, 7.282], [-11.076, 1.744, 7.282], [-15.23, 3.27, 7.282], [-13.846, 0.436, 7.282], [-17.999, 1.962, 7.282], [-16.615, -0.872, 7.282], [-18.692, -0.109, 7.073], [-17.307, 4.033, 7.073], [-15.922, 1.199, 7.073], [-21.461, -1.417, 7.073], [-20.076, 2.725, 7.073], [-2.077, 0.763, 7.073], [-0.692, 4.905, 7.073], [-6.231, 2.289, 7.073], [-4.846, -0.545, 7.073], [-3.461, 3.597, 7.073], [-9.0, 0.981, 7.073], [-7.615, 5.123, 7.073], [-11.769, -0.327, 7.073], [-10.384, 3.815, 7.073], [-14.538, -1.635, 7.073], [-13.153, 2.507, 7.073]]}}], "notes_on_the_results": {"notes": ["the sheet is polar, so its ionisation energy and affinity are those of the side that faces the contact; on the free sheet's far side the vacuum level differs from that side's by −1.36 eV, in r²SCAN+rVV10", "in the slab's own method the sheet's conduction edge lies at −0.58 eV from the Fermi level, so with 0.1 eV of smearing electrons enter that band and hold the Fermi level there; the electron barrier uses HSE06's edge with its spin–orbit shift, which lies at +0.13 eV from that one", "a bond in the sheet has changed by over 10%, so the barriers only say where the free sheet's edges would lie"]}, "run_times": ["starting structure from the learned potential PET-MAD, 2 runs (183 to 215 atoms): 126 to 158 s each on 16 vCPUs (AMD EPYC).", "r²SCAN+rVV10 relaxation in our DFT code, 3 runs (183 to 215 atoms): 1,722 to 5,496 s each on 60 vCPUs (AMD EPYC).", "r²SCAN+rVV10 single point in our DFT code, 2 runs (183 to 215 atoms): 294 to 518 s each on 60 vCPUs (AMD EPYC).", "r²SCAN+rVV10 single points on the whole and its two parts in our DFT code, 2 runs (183 to 215 atoms): 995 to 1,501 s each on 60 vCPUs (AMD EPYC).", "single point in r²SCAN+rVV10, in our DFT code, 2 runs (128 to 160 atoms): 150 to 1,112 s each on 32 vCPUs (AMD EPYC, Intel Xeon)."]}